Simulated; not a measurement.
{"formula": "Cs4Tc6S13", "space_group": "C2/c", "property": "Bader charges", "method": {"name": "r²SCAN+rVV10, with Bader's analysis of the density", "program": "our DFT code", "known_error": "In our tests on over 100 crystals, our DFT code's and VASP's mean charges of an element differed by 0.01 e in the median, and by about 0.3 e at most, in perchlorates, where our DFT code's match a calculation with all the electrons."}, "notes": ["Sites are numbered by element in the order of the structure's list, and are given only where an element's atoms differ by 0.05 e or more.", "A Bader charge is not an oxidation state: in a salt it's usually smaller, and in an alloy it also counts how the atoms share the space.", "Our own script averages the atoms' charges, and gives any maximum of the density on a bond between two like atoms of a non-metal or metalloid to those atoms.", "The remaining notes are on the crystal's structure and ground state.", "The gap in r²SCAN+rVV10 is typically 20 to 30% too narrow, by our tests."], "structure": {"cell": {"a": 9.969, "b": 17.118, "c": 13.585, "beta": 100.73}, "sites": [["Cs", "8f", 0.203, 0.0196, 0.2775], ["Cs", "8f", 0.2191, 0.3782, 0.4188], ["Tc", "8f", 0.1331, 0.2159, 0.0786], ["Tc", "8f", 0.1421, 0.205, 0.8905], ["Tc", "8f", 0.1519, 0.3415, 0.9771], ["S", "4e", 0, 0.8607, 0.25], ["S", "8f", 0.0071, 0.4642, 0.9373], ["S", "8f", 0.0419, 0.1812, 0.3264], ["S", "8f", 0.0464, 0.2614, 0.5516], ["S", "8f", 0.1321, 0.0911, 0.9949], ["S", "8f", 0.1483, 0.3428, 0.1524], ["S", "8f", 0.1667, 0.3226, 0.8048]], "relaxed_in": "r²SCAN+rVV10", "starting_structure": "a calculated one from the Materials Project"}, "values": {"mean_charges_e": {"Cs": 0.82, "Tc": 0.91, "S": -0.67}, "charges_of_unlike_sites_e": {"Tc1": 0.9, "Tc2": 0.94, "Tc3": 0.89, "S1": -0.9, "S2": -0.56, "S3": -0.51, "S4": -0.71, "S5": -0.77, "S6": -0.73, "S7": -0.66}, "mean_basin_volumes_Å3": {"Cs": 35.9, "Tc": 12.6, "S": 26.8}}, "ground_state": {"method": "r²SCAN+rVV10", "program": "our DFT code", "energy_above_hull_meV_per_atom": 0, "magnetic_order": "none"}, "run_times": {"this_property": ["Our DFT code, r²SCAN+rVV10 single point with Bader charges (46 atoms, 45 k-points): 78 s on 16 vCPUs (AMD EPYC)."]}}